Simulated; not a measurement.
{"formula": "La2FeGaO6", "space_group": "P2_1/c", "property": "band gap and magnetic moments under pressure", "method": {"name": "r²SCAN+U (U = 2.5 eV on Fe), from cells of slightly less and more volume with the shape and atoms relaxed, at 0 K", "program": "dft", "known_error": "In our tests of r²SCAN on nine mostly stiff crystals without moments, the gap's dE/d ln V was on average 1.0 eV from the measured one and its dE/dP 7 meV per GPa, though a soft crystal's error per GPa can be many times that, and those tests say nothing of a magnet's slopes."}, "notes": ["The remaining notes are on the crystal's structure and ground state.", "In our tests on oxides, the gap in r²SCAN with a U missed measured ones by 0.5 eV on average, and was about as often too wide as too narrow.", "r²SCAN+U can choose the wrong magnetic order, or give one to a crystal that really has none."], "values": {"gap_slope_with_pressure_meV_per_GPa": -7.5, "gap_slope_with_log_volume_eV": 1.31, "least_direct_gap_slope_with_log_volume_eV": 1.31, "log_moment_slope_with_log_volume": 0.03, "hydrostatic_bulk_modulus_GPa": 176}, "structure": {"cell": {"a": 5.545, "b": 5.55, "c": 9.595, "beta": 125.24}, "sites": [["La", "4e", 0.2567, 0.0281, 0.7502], ["Fe", "2a", 0, 0, 0], ["Ga", "2d", 0.5, 0, 0.5], ["O", "4e", 0.178, 0.0131, 0.2522], ["O", "4e", 0.262, 0.7172, 0.0397], ["O", "4e", 0.3224, 0.2211, 0.0398]], "relaxed_in": "r²SCAN+U (U = 2.5 eV on Fe)", "starting_structure": "a calculated one from the Materials Project"}, "ground_state": {"method": "r²SCAN+U", "program": "dft", "energy_above_hull_meV_per_atom": 11, "band_gap_eV": 2.41, "magnetic_order": "antiferromagnetic"}, "notes_on_the_results": {"notes": ["With 2% less and more volume (steps of 0.02 in ln V), and the shape and atoms relaxed, in the same magnetic order, the pressure changes by +3.69 and −3.37 GPa, which is a bulk modulus of 176 GPa. Each 1% of volume changes a by 0.24%, b by 0.42% and c by 0.31%, and the angles too.", "The r²SCAN+U gap changes by −29 meV when squeezed and by +24 meV when stretched, so dE/d ln V is 1.31 eV and dE/dP is −7.5 meV per GPa.", "The gap stays direct, so the least direct gap has nearly the same slope.", "The integral of the spin density's size, which is 0.50 μB per atom, changes by −0.07% when squeezed and by +0.07% when stretched, so d ln m/d ln V is 0.03."]}, "run_times": {"this_property": ["r²SCAN+U relaxation in a fixed cell, 9 runs (40 atoms, 96 k-points, spin-polarised): from 2.3 min (3 steps) to 4.9 min (4 steps) on 16 vCPUs (AMD EPYC), summing to 32 min.", "r²SCAN+U single point with band energies, 3 runs (40 atoms, 96 k-points, spin-polarised): from 81 s (bands at 61 k-points) to 1.8 min (bands at 55 k-points) on 16 vCPUs (AMD EPYC), summing to 5.0 min.", "Together these used 9.9 vCPU-hours."]}}